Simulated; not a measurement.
{"material": "amorphous Sc₀.₉Y₀.₁O₁.₅ on 4H-SiC", "family": "amorphous insulators on GaN and silicon carbide", "design": {"channel": "4H-SiC", "host": "Sc", "guest": "Y", "share": 0.1, "nitrogen": 0}, "what": "one cell of amorphous Sc₀.₉Y₀.₁O₁.₅", "formula": "Sc38Y4O63", "method": "Quenched from the melt with the learned potential PET-MAD, which also gave the vibrations, and relaxed with its cell in r²SCAN (our DFT code). The gap with vibrations is from one snapshot, so its difference from the gap at rest is noisy. A gap is at Γ. It passes over one filled level for every 20 anions, and up to as many empty ones that are spread over fewer than ten atoms. Our DFT code is version 0.2.0, and VASP is version 6.6.1, in our patched build r10. PET-MAD gives forces in two ways, as the gradient of its energy and by a quicker direct prediction, which needn't agree with it. This cell was quenched with the gradient, and the glasses in the method's own check against measurements with the direct forces. The optical permittivity is from r²SCAN in VASP.", "check_against_measurements": {"summary": "Barriers for holes were compared with 18 photoemission values from three groups, mostly of simple oxides on GaN. A change of insulator within one group's values was 0.63 eV off, against 1.03 eV for predicting no change, but among the metal oxides alone it was hardly better than predicting no change. Barriers for electrons failed the same check (1.6 eV off, no better than no change), and oxynitrides, the interface's own dipole and the other properties are unchecked.", "properties": {"barrier for holes": {"bar": "missed, with an error in a change of 0.63 eV, where 0.5 was allowed and predicting no change gives 1.03", "least_change_taken_as_resolved": "0.65 eV"}}, "failed": {"barrier for electrons": "an error in a change of 1.63 eV, against a bar of 0.50 and 1.60 for predicting no change"}}, "known_limit": "Against 12 measured cases on GaN and SiC, ten of this method's conduction edges were within about 0.8 eV, as often high as low. MgO's was about 3 eV too low, and that of an oxide of Al and Ti 1.5 eV too high. So a change in the barrier for electrons between insulators was no better than predicting none.", "caveats": ["By our own rule, a cell is partly crystallised if its cations' strongest Bragg peak is over half a perfect crystal's. Glassy ones have 0.15 to 0.4 of it, and some lie between.", "The hybrid's gaps of these glasses can miss those of real films by about 2 eV either way. Silica's is 9.9 eV against a measured 8.9 (Afanas'ev and Stesmans, 2000), and MgO's barriers on GaN are 2.3 eV for holes and 0.1 for electrons, against a measured 1.2 and 2.8 (Supardan and colleagues, 2019)."], "quench_ps": 13.8, "partly_crystallised": false, "density_g_cm3": 3.921, "optical_permittivity_zz": 4.22, "gap_ev": {"r2scan": 4.32, "hse06": 5.479, "dielectric_dependent_pbe0": 6.112, "dielectric_dependent_pbe0_with_vibrations": 5.983}, "cations": {"Sc": {"anions_around": 5.816, "median_bond_angstrom": 2.104}, "Y": {"anions_around": 7.0, "median_bond_angstrom": 2.363}}, "largest_force_left_ev_angstrom": 0.018, "structure_from_learned_potential": {"lattice_angstrom": [[10.951, 0.0, 0.0], [0.0, 10.951, 0.0], [0.0, 0.0, 10.951]], "sites_fractional": [["Sc", 0.1742, 0.7777, 0.7822], ["O", 0.7442, 0.3386, 0.3731], ["O", 0.61, 0.989, 0.1515], ["Sc", 0.683, 0.0517, 0.5693], ["Y", 0.8398, 0.8009, 0.3306], ["O", 0.1532, 0.7883, 0.5913], ["O", 0.7843, 0.4409, 0.5911], ["Sc", 0.5474, 0.5192, 0.0094], ["O", 0.7794, 0.5979, 0.2689], ["O", 0.3382, 0.858, 0.7427], ["O", 0.1618, 0.4332, 0.8894], ["O", 0.4548, 0.9733, 0.9544], ["O", 0.3322, 0.1649, 0.0853], ["O", 0.8551, 0.9936, 0.2704], ["Sc", 0.1842, 0.1633, 0.6517], ["Sc", 0.023, 0.3003, 0.1385], ["Sc", 0.2608, 0.2695, 0.9287], ["O", 0.4788, 0.4958, 0.6418], ["Sc", 0.2771, 0.7731, 0.2709], ["Sc", 0.5835, 0.6299, 0.2723], ["O", 0.4534, 0.6689, 0.9343], ["Sc", 0.4652, 0.6625, 0.7397], ["Sc", 0.483, 0.3316, 0.745], ["Sc", 0.8149, 0.6039, 0.0846], ["O", 0.0053, 0.4853, 0.3857], ["O", 0.8763, 0.672, 0.5078], ["O", 0.088, 0.2048, 0.0024], ["Sc", 0.6855, 0.3381, 0.1983], ["O", 0.5657, 0.9962, 0.6993], ["O", 0.7263, 0.4407, 0.0485], ["O", 0.9749, 0.482, 0.0854], ["O", 0.2852, 0.6106, 0.7694], ["Sc", 0.6431, 0.7482, 0.5375], ["Sc", 0.274, 0.5815, 0.9617], ["O", 0.8033, 0.9659, 0.7415], ["Sc", 0.4026, 0.0289, 0.7817], ["O", 0.6381, 0.6769, 0.0904], ["O", 0.8477, 0.2272, 0.168], ["O", 0.2101, 0.6688, 0.1296], ["Sc", 0.7349, 0.3278, 0.8978], ["Sc", 0.0771, 0.8144, 0.0687], ["O", 0.6996, 0.1623, 0.9921], ["Sc", 0.0761, 0.5753, 0.2232], ["Sc", 0.2996, 0.9803, 0.0659], ["Sc", 0.1933, 0.4615, 0.6953], ["Sc", 0.4344, 0.1812, 0.4747], ["O", 0.2221, 0.515, 0.5127], ["Sc", 0.0657, 0.0469, 0.8903], ["O", 0.0174, 0.8772, 0.7806], ["O", 0.4114, 0.8549, 0.1591], ["Sc", 0.6117, 0.3974, 0.5097], ["Sc", 0.8544, 0.8427, 0.8692], ["Sc", 0.0708, 0.6407, 0.5138], ["Sc", 0.1794, 0.0585, 0.3445], ["O", 0.1684, 0.9315, 0.1957], ["O", 0.8484, 0.1332, 0.5238], ["O", 0.6332, 0.8, 0.3401], ["O", 0.1133, 0.7113, 0.35], ["O", 0.5416, 0.4696, 0.1918], ["O", 0.4008, 0.6469, 0.3218], ["O", 0.0444, 0.2079, 0.3145], ["O", 0.1076, 0.6791, 0.9284], ["O", 0.7404, 0.2078, 0.7559], ["O", 0.234, 0.1097, 0.8292], ["O", 0.7066, 0.9074, 0.957], ["O", 0.5429, 0.2304, 0.1982], ["O", 0.5659, 0.0636, 0.4262], ["O", 0.9408, 0.9508, 0.0049], ["Sc", 0.5494, 0.8303, 0.0291], ["O", 0.2801, 0.2119, 0.3717], ["O", 0.1734, 0.4067, 0.2258], ["Sc", 0.7892, 0.0312, 0.0981], ["Y", 0.9567, 0.9589, 0.6087], ["O", 0.299, 0.3134, 0.7309], ["O", 0.4483, 0.3791, 0.4159], ["Y", 0.8999, 0.2789, 0.6599], ["O", 0.3357, 0.9312, 0.3797], ["O", 0.1213, 0.0332, 0.5107], ["O", 0.3722, 0.4268, 0.0141], ["O", 0.4792, 0.1922, 0.8678], ["O", 0.0948, 0.3151, 0.5866], ["O", 0.1862, 0.9075, 0.9485], ["O", 0.8533, 0.6535, 0.8945], ["Sc", 0.0048, 0.5266, 0.8976], ["Sc", 0.8233, 0.5781, 0.7081], ["O", 0.9429, 0.7259, 0.1582], ["O", 0.7702, 0.8935, 0.5128], ["Y", 0.3783, 0.3468, 0.2145], ["O", 0.5557, 0.2468, 0.597], ["Sc", 0.869, 0.163, 0.3422], ["O", 0.6668, 0.6823, 0.704], ["Sc", 0.4011, 0.5588, 0.4814], ["Sc", 0.8285, 0.5099, 0.4189], ["Sc", 0.1405, 0.3542, 0.4079], ["Sc", 0.5206, 0.9372, 0.3016], ["O", 0.62, 0.5768, 0.4504], ["O", 0.5933, 0.4322, 0.8525], ["O", 0.0265, 0.5666, 0.6964], ["O", 0.4517, 0.7396, 0.5624], ["Sc", 0.6755, 0.0534, 0.8329], ["O", 0.344, 0.0754, 0.6018], ["O", 0.8765, 0.4133, 0.8187], ["Sc", 0.3105, 0.8826, 0.5601], ["Sc", 0.5205, 0.1335, 0.0463], ["O", 0.0165, 0.1226, 0.7277]]}, "structure_after_r2scan": {"lattice_angstrom": [[11.035, 0.152, 0.082], [0.152, 10.526, -0.366], [0.082, -0.366, 11.217]], "sites_fractional": [["Sc", 0.1689, 0.7722, 0.7822], ["O", 0.7483, 0.344, 0.3784], ["O", 0.6087, 0.9881, 0.1448], ["Sc", 0.674, 0.0841, 0.5685], ["Y", 0.8209, 0.8119, 0.3337], ["O", 0.1464, 0.7882, 0.598], ["O", 0.7807, 0.4568, 0.6015], ["Sc", 0.5503, 0.5188, 0.017], ["O", 0.775, 0.5846, 0.2698], ["O", 0.3324, 0.8563, 0.7431], ["O", 0.1737, 0.4242, 0.8764], ["O", 0.4683, 0.969, 0.9403], ["O", 0.3411, 0.1663, 0.0894], ["O", 0.8446, 0.9963, 0.2659], ["Sc", 0.1794, 0.1585, 0.648], ["Sc", 0.0233, 0.2964, 0.1453], ["Sc", 0.2681, 0.2675, 0.9457], ["O", 0.482, 0.5075, 0.6431], ["Sc", 0.2862, 0.7683, 0.2627], ["Sc", 0.5843, 0.6356, 0.2833], ["O", 0.4552, 0.6666, 0.9369], ["Sc", 0.4489, 0.6886, 0.7454], ["Sc", 0.4785, 0.3477, 0.7431], ["Sc", 0.8204, 0.5934, 0.0903], ["O", 0.0022, 0.4864, 0.3838], ["O", 0.899, 0.7045, 0.4836], ["O", 0.1011, 0.2033, 0.0104], ["Sc", 0.6913, 0.3485, 0.2037], ["O", 0.5712, 0.976, 0.6838], ["O", 0.7233, 0.4262, 0.0441], ["O", 0.9778, 0.4741, 0.084], ["O", 0.2853, 0.6083, 0.7765], ["Sc", 0.6254, 0.7858, 0.5602], ["Sc", 0.2765, 0.5798, 0.9603], ["O", 0.8108, 0.9016, 0.7429], ["Sc", 0.4047, 0.0305, 0.7756], ["O", 0.6396, 0.6738, 0.1004], ["O", 0.8471, 0.2244, 0.1659], ["O", 0.2053, 0.6669, 0.1187], ["Sc", 0.738, 0.3013, 0.893], ["Sc", 0.0744, 0.8232, 0.0761], ["O", 0.7008, 0.1411, 0.9749], ["Sc", 0.0774, 0.5768, 0.2213], ["Sc", 0.3059, 0.9762, 0.0644], ["Sc", 0.198, 0.4589, 0.6834], ["Sc", 0.418, 0.2055, 0.4992], ["O", 0.225, 0.5102, 0.5085], ["Sc", 0.0723, 0.0505, 0.8874], ["O", 0.0274, 0.89, 0.7824], ["O", 0.4147, 0.8554, 0.1536], ["Sc", 0.6166, 0.4091, 0.5121], ["Sc", 0.884, 0.8189, 0.8786], ["Sc", 0.0747, 0.6429, 0.5054], ["Sc", 0.1811, 0.0554, 0.3486], ["O", 0.1758, 0.9364, 0.1942], ["O", 0.8484, 0.1367, 0.5165], ["O", 0.6171, 0.8163, 0.3465], ["O", 0.1375, 0.7057, 0.3501], ["O", 0.5416, 0.4737, 0.1913], ["O", 0.3997, 0.6359, 0.3229], ["O", 0.0437, 0.2027, 0.3158], ["O", 0.0756, 0.692, 0.9263], ["O", 0.743, 0.1713, 0.7427], ["O", 0.2359, 0.1191, 0.8222], ["O", 0.7246, 0.8853, 0.9605], ["O", 0.5543, 0.2347, 0.1876], ["O", 0.5518, 0.0866, 0.43], ["O", 0.9495, 0.9558, 0.0073], ["Sc", 0.5609, 0.8275, 0.0301], ["O", 0.2815, 0.2139, 0.3766], ["O", 0.1748, 0.4019, 0.2267], ["Sc", 0.79, 0.028, 0.0955], ["Y", 0.9519, 0.9445, 0.6109], ["O", 0.3186, 0.3043, 0.6637], ["O", 0.4594, 0.3833, 0.4175], ["Y", 0.9027, 0.2813, 0.6526], ["O", 0.3334, 0.9264, 0.3776], ["O", 0.1241, 0.0226, 0.5116], ["O", 0.3747, 0.4307, 0.0172], ["O", 0.4608, 0.2119, 0.8694], ["O", 0.0902, 0.3125, 0.5815], ["O", 0.1912, 0.9055, 0.9508], ["O", 0.8371, 0.633, 0.9022], ["Sc", 0.0045, 0.5196, 0.878], ["Sc", 0.7387, 0.5526, 0.7615], ["O", 0.9428, 0.7271, 0.1665], ["O", 0.7567, 0.91, 0.5136], ["Y", 0.3848, 0.3512, 0.2238], ["O", 0.5661, 0.2595, 0.6056], ["Sc", 0.8663, 0.1703, 0.3421], ["O", 0.6356, 0.7004, 0.7178], ["Sc", 0.3992, 0.5664, 0.4849], ["Sc", 0.8276, 0.5296, 0.432], ["Sc", 0.1374, 0.3535, 0.4066], ["Sc", 0.5139, 0.9579, 0.2984], ["O", 0.6291, 0.5949, 0.4592], ["O", 0.6153, 0.4402, 0.8418], ["O", 0.0428, 0.5646, 0.7026], ["O", 0.4393, 0.7472, 0.5602], ["Sc", 0.686, 0.0074, 0.8218], ["O", 0.3452, 0.0636, 0.6034], ["O", 0.8733, 0.3924, 0.8236], ["Sc", 0.2971, 0.8834, 0.5532], ["Sc", 0.5252, 0.1347, 0.0365], ["O", 0.0139, 0.1255, 0.7282]]}, "run_times": ["r²SCAN and HSE06 on the channel's crystal in our DFT code (8 atoms): 8 s on 16 vCPUs (Intel Xeon).", "melt and quench of the insulator on the channel with PET-MAD, 10 runs (280 atoms): 1,102 to 3,342 s each on 16 vCPUs (AMD EPYC).", "r²SCAN relaxation of the stack in our DFT code, 10 runs (376 atoms): 159 to 550 s each on 16 vCPUs (AMD EPYC, Intel Xeon).", "melt, quench and vibrations of the glass with PET-MAD, on its energy's gradient, 6 runs (105 atoms): 3,135 to 3,228 s each on 4 vCPUs (AMD EPYC).", "r²SCAN relaxation of the glass in our DFT code, 6 runs (105 atoms): 88 to 279 s each on 16 vCPUs (AMD EPYC, Intel Xeon).", "levels of the glass in our DFT code, once with HSE06 and twice with dielectric-dependent PBE0, 6 runs (105 atoms): 255 to 567 s each on 16 vCPUs (AMD EPYC, Intel Xeon)."]}